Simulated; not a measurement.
{"formula": "AgNbO3", "space_group": "Pbcm", "property": "the gap and the moments in a hybrid functional", "method": {"name": "a hybrid functional, starting from the crystal as relaxed in r²SCAN", "program": "dft", "settings": {"hybrid": "B3LYP"}, "run_in": "B3LYP", "as_run": ["The DFT code calculated the crystal as relaxed in r²SCAN, with no atom moved, in B3LYP, which has 20% exact exchange at every range, with parameters fitted to molecules."], "in_general": "Bands and any moments are made self-consistent in the hybrid from the ground state's magnetic order, with atoms held and without spin–orbit coupling. The less a crystal screens, the more exact exchange it needs. In our tests against 125 nonmagnetic solids' measured gaps, HSE06 was mostly nearer where PBE0 gave under 5 eV, which averaged 0.5 too wide. PBE0 was nearer above. Beyond 6.5 eV both fell short. The DFT code gives the levels and the moments, and our own scripts find the band edges among them."}, "notes": ["The DFT code calculated the crystal as relaxed in r²SCAN, with no atom moved, in B3LYP, which has 20% exact exchange at every range, with parameters fitted to molecules."], "values": {"band_gap_by_B3LYP_in_eV": 3.52}, "structure": {"cell": {"a": 5.575, "b": 5.639, "c": 15.579}, "sites": [["Ag", "4c", 0.2414, 0.25, 0], ["Ag", "4d", 0.2377, 0.2201, 0.25], ["Nb", "8e", 0.2565, 0.7182, 0.125], ["O", "4c", 0.8088, 0.25, 0], ["O", "4d", 0.3052, 0.7714, 0.25], ["O", "8e", 0.0415, 0.034, 0.6398], ["O", "8e", 0.461, 0.0413, 0.1102]], "relaxed_in": "r²SCAN", "starting_structure": "a measured one from the Crystallography Open Database"}, "notes_on_the_results": {"notes": ["Band gap (B3LYP): 3.52 eV, indirect, from a point near k = (0.45, 0.15, 0) to a point near k = (0.5, 0.48, 0). The least direct gap is 3.56 eV, at a point near k = (0.5, 0.47, 0). r²SCAN's own gap is 2.09 eV, and its least direct gap is 2.13 eV. Here k is in the reciprocal axes of the conventional cell."]}, "run_times": {"this_calculation": ["B3LYP single point with band energies (40 atoms, 18 k-points, bands at 11 k-points): 77 s on 16 vCPUs (AMD EPYC)."]}}